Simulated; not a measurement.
{"material": "amorphous Zr₈₆Ba₁₄ oxide", "nominal_atomic_percent": {"Ba": 4.9, "O": 65.03, "Zr": 30.07}, "how_its_cells_were_made": "The learned potential PET-MAD-S 1.6 cooled 6 melts of about 100 atoms (starting temperature 3800 to 4300 K) at 84 to 250 K/ps, with its pressure corrected to DFT's, to 45% of their starting temperature, and then to 300 K in a few ps. VASP, in r²SCAN+rVV10 without spin, then relaxed each glass's atoms and volume at 0 K. Springs kept the hot anions from pairing. So fast a quench leaves more disorder than a real glass has, and the composition may really crystallise or unmix.", "cell": "Number 6 of 6. One cell's values scatter about the glass's.", "atoms_in_the_cell": {"Ba": 5, "O": 65, "Zr": 30}, "structure": {"method": "A learned potential's quench, last relaxed in r²SCAN+rVV10 by our DFT code.", "cubic_cell_side_angstrom": 11.2, "positions_angstrom": {"Ba": [[0.69, 9.64, 2.62], [2.25, 1.26, 4.4], [3.77, 2.94, 0.36], [5.92, 6.23, 1.56], [4.01, 7.88, 4.5]], "O": [[10.7, 2.13, 10.28], [9.53, 2.71, 1.88], [2.15, 4.94, 9.28], [1.31, 3.41, 1.43], [1.58, 0.54, 0.12], [5.89, 8.88, 2.78], [4.31, 0.29, 1.63], [0.21, 1.01, 2.87], [2.29, 9.84, 9.53], [0.26, 10.65, 5.17], [10.48, 6.53, 6.87], [3.18, 5.74, 6.78], [7.52, 0.55, 8.1], [6.92, 9.33, 5.45], [8.93, 6.31, 4.17], [8.22, 10.1, 2.82], [5.67, 0.51, 4.27], [10.14, 0.99, 7.39], [2.99, 5.44, 3.57], [9.71, 8.73, 4.73], [5.86, 3.32, 1.75], [2.11, 0.3, 7.34], [2.62, 9.93, 4.43], [8.62, 0.32, 5.22], [8.88, 8.93, 7.45], [8.93, 3.19, 8.25], [9.0, 4.35, 5.94], [0.18, 4.95, 4.29], [7.6, 6.22, 7.15], [4.57, 5.3, 10.89], [4.9, 9.53, 10.47], [8.79, 6.91, 9.35], [9.85, 2.42, 4.44], [4.54, 3.52, 8.61], [7.57, 4.08, 3.6], [10.59, 8.33, 0.01], [2.51, 8.97, 0.9], [1.57, 6.21, 0.65], [10.3, 4.99, 9.99], [1.31, 7.69, 6.01], [8.34, 7.69, 1.4], [10.23, 10.78, 9.73], [4.06, 2.9, 3.81], [7.39, 1.44, 2.59], [4.78, 0.67, 6.91], [2.93, 7.26, 9.23], [9.83, 0.02, 1.24], [1.88, 2.09, 9.15], [3.63, 8.99, 6.82], [8.02, 9.26, 9.95], [0.44, 7.43, 9.03], [10.36, 5.34, 1.86], [5.55, 4.34, 5.37], [2.81, 2.91, 6.31], [4.49, 0.8, 9.84], [0.17, 9.77, 7.71], [7.54, 1.71, 10.56], [0.79, 7.26, 3.25], [0.21, 4.43, 7.63], [7.94, 4.88, 0.49], [5.44, 7.12, 8.62], [6.4, 6.81, 4.26], [6.04, 9.68, 8.13], [6.99, 2.16, 5.78], [6.92, 10.68, 0.56]], "Zr": [[6.29, 11.03, 9.79], [8.68, 9.61, 0.71], [1.58, 7.77, 10.74], [7.74, 8.36, 3.92], [7.29, 7.97, 8.3], [6.46, 0.03, 6.2], [1.84, 9.73, 6.25], [7.28, 5.38, 5.3], [9.62, 4.26, 3.52], [1.34, 6.28, 7.59], [9.45, 6.19, 0.29], [9.88, 10.29, 6.23], [9.29, 0.81, 3.16], [6.05, 10.8, 2.46], [6.0, 2.61, 3.91], [4.19, 5.44, 9.03], [10.11, 8.78, 9.1], [8.92, 2.31, 6.25], [3.58, 4.39, 5.24], [9.08, 1.37, 9.2], [10.81, 6.97, 4.87], [3.59, 1.9, 7.89], [0.98, 0.19, 9.06], [0.18, 1.8, 1.06], [0.62, 3.74, 9.41], [7.62, 2.92, 0.99], [1.27, 5.43, 2.47], [4.17, 8.79, 8.67], [3.36, 10.62, 0.1], [9.37, 5.26, 7.97]]}}, "density": {"method": "The volume that VASP's r²SCAN+rVV10 gave after the learned potential's quench.", "known_error": "It was 4% from the measured density (root mean square) in 45 oxide glasses and dense films.", "g_per_cm3": 5.28}, "thermal_conductivity": {"method": "Calculated by the harmonic theory of Allen and Feldman, in r²SCAN+rVV10 without spin, by our plane-wave PAW DFT code. That relaxed the cell's atoms again at its volume, to 0.003 eV/Å, and found its force constants by perturbation theory, at 500 eV and Γ. They were interpolated to 4×4×4 wavevectors, with the long-ranged forces of the Born charges. A mode's diffusivity sums its couplings to the others by the heat flux, and we gave that sum's delta function a Gaussian's standard deviation of 1.1 meV, which is four spacings of the lower half of the modes. The modes have Bose–Einstein statistics, and the structure is frozen at every temperature. Anharmonicity, the long free paths of sound waves, any electrons' heat and a film's interfaces are left out.", "known_error": "It usually reads low, and it failed its check on films. For about 55 bulk oxide glasses at room temperature, it gave a median 0.8 of the measured value, and 0.65 to 1.1 for eight in ten. About a quarter of those were measured as diffusivities, which we multiplied by our own heat capacities. For 19 oxide and nitride films the median was 0.8 too, but that range was 0.5 to 1.6, and it predicted the changes between one laboratory's films no better than assuming none. In–Zn and In–Ga–Zn oxides read 0.45 to 0.75, and no oxide of Hf or Zr could be checked. Other temperatures are nearly unchecked, and the cold values can be much lower still, as Si₃N₄'s was at 100 K.", "at_300_k_w_per_m_k": 0.809, "along_x_y_and_z_at_300_k_w_per_m_k": [0.751, 0.906, 0.769], "by_temperature_w_per_m_k": {"100 K": 0.409, "150 K": 0.567, "200 K": 0.678, "250 K": 0.755, "300 K": 0.809, "400 K": 0.874, "500 K": 0.91, "600 K": 0.931}}, "dielectric_response": {"method": "Perturbation theory in r²SCAN+rVV10 by our DFT code, on a shifted 2×2×2 mesh, with the ions' part from the harmonic modes at Γ. One soft mode can dominate that part in a cell.", "known_error": "These weren't themselves checked against measurements. In 356 oxide cells both constants were a median 2% above those of a method in VASP, whose static constant erred by about 25% against measured oxides. That one was 1.6 to 1.8 times too high for five of nine films with much La or Zr, and only 0.4 to 0.6 of the four highest measured constants, those of Nb₂O₅, SrTa₂O₆, LaLuO₃ and a bismuth borate.", "electronic_dielectric_constant": 4.3, "static_dielectric_constant": 22.3, "mean_born_charges_e": {"Ba": 2.88, "O": -2.53, "Zr": 5.01}}, "notes_on_the_results": {"remarks": ["1 of the 6 melts showed Bragg peaks at first, and ended amorphous only when cooled again, faster."]}, "run_times": ["r²SCAN+rVV10 relaxation, perturbation theory with a field and Allen–Feldman sums in our DFT code (100 atoms): 530 s on 16 vCPUs (AMD EPYC)."]}